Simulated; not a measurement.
{"formula": "KPb2CuF8", "space_group": "P-1", "property": "refractive index and optical absorption", "method": {"name": "r²SCAN by independent particles, moved to HSE06's gap, without excitons, local fields, phonons or spin–orbit coupling", "program": "dft", "known_error": "In our tests on 54 crystals with direct gaps over 1.2 eV, it missed the refractive index measured below the gap by 3% on average, while Abbe numbers were about a quarter too high, and absorption near the edge was often only half the measured."}, "notes": ["The onsets share the error of HSE06's gap. In our tests on 80 compounds of Cu or Ag, HSE06 missed the measured gap by 0.35 eV on average, and was usually too narrow.", "In our tests on five halides of Tl or Pb, HSE06's gap with the coupling was 0.4 to 1.0 eV narrower than the measured one.", "Coordinates of k are in the reciprocal axes of the conventional cell.", "The remaining notes are on the crystal's structure and ground state.", "r²SCAN puts Cu's and Ag's filled d levels too high, so such a compound's gap is typically 1 to 2 eV too narrow, and can close."], "caution": "Some of these results are doubtful; see the notes after them.", "values": {"refractive_index_at_long_wavelengths": 1.94, "electronic_permittivity": 3.8, "refractive_index_at_589_nm": 1.21, "refractive_index_at_589_nm_by_polarisation": {"at 33° from b": 0.57, "at 45° from a": 1.38, "at 43° from c": 1.69}, "birefringence_at_long_wavelengths": 0.403, "birefringence_at_589_nm": 1.12, "abbe_number": null, "onset_of_direct_absorption_at_1_per_μm_eV": 1.34, "onset_above_band_gap_eV": 0.05, "onset_of_direct_absorption_at_10_per_μm_eV": 1.56, "direct_absorption_at_589_nm_per_μm": 8.0, "efficiency_of_an_ideal_solar_cell_0.5_μm_thick_by_direct_absorption_percent": 29.0}, "structure": {"cell": {"a": 4.276, "b": 6.017, "c": 7.921, "alpha": 86.84, "beta": 82.77, "gamma": 84.43}, "sites": [["K", "1a", 0, 0, 0], ["Pb", "2i", 0.4622, 0.5016, 0.2455], ["Cu", "1b", 0, 0, 0.5], ["F", "2i", 0.0465, 0.3326, 0.7566], ["F", "2i", 0.083, 0.1593, 0.3088], ["F", "2i", 0.3512, 0.821, 0.4524], ["F", "2i", 0.5129, 0.7213, 0.9997]], "relaxed_in": "r²SCAN", "starting_structure": "a calculated one from the Alexandria database"}, "ground_state": {"method": "r²SCAN", "program": "dft", "energy_above_hull_meV_per_atom": 98, "magnetic_order": "none"}, "notes_on_the_results": {"notes": ["Every transition is moved up by 0.83 eV, which makes the least direct gap 1.31 eV, as in HSE06. The band gap in HSE06 is 1.29 eV, and without phonons nothing is absorbed between the two.", "The transition across r²SCAN's least direct gap, at the zone-boundary point k = (0.5, 0, 0), is forbidden or nearly so: its Kane energy 2|p|²/m is under 0.01 eV. No transition at that point up to 3.0 eV higher has a mean Kane energy of 1 eV.", "The polarisations' onsets lie close together: their spread, from where one reaches 1 per μm to where all do, is 0.04 eV.", "Up to 8 eV, the mean ε₂, smoothed by 0.1 eV, has peaks of 4.8 at 1.7 eV, 1.1 at 4.0 eV, 3.5 at 5.9 eV and 2.7 at 6.8 eV.", "Light of 589 nm lies above the direct gap, so the index there is the real part of a complex one, which we haven't tested and which can change fast with the wavelength. The mean index doesn't rise from 656 nm to 486, where it is 1.46 and 1.35, so it has no Abbe number.", "The mean indices, the absorption, its onsets and the efficiency are from n and k averaged over the three principal polarisations, whose permittivities are the eigenvalues of the complex tensor. The electronic permittivity is the mean of those eigenvalues in the static limit, and so needn't be the mean index squared. At 589 nm the three polarisations have indices of 0.59, 1.38 and 1.67, and coefficients 4πk/λ of 16, 6.1 and 1.6 per μm. The principal polarisations aren't all linear here, so their indices differ from those of linear ones, which give the birefringence. Where the polarisations differ much, a real film or powder can be far from their mean, depending on its grains' size and orientation. Strong transitions at lower photon energies push at least one polarisation's ε₁ near or below zero there. Local fields and those transitions' lifetimes would move and weaken that resonance, so the values at this wavelength are only rough.", "Sunlight (AM1.5G) offers 36.1 mA/cm² above the band gap of 1.29 eV, of which a film 500 nm thick on a mirror, with no reflection at its front, absorbs 31.8. With only the radiative loss of a perfect absorber with that gap, a film's efficiency would be 29.0%. That is as uncertain as the absorption near the edge.", "The shift exceeds the gap that it corrects, so the strength of the absorption near the edge is uncertain. If p, d or f levels of Pb form a band edge, spin–orbit coupling mixes them, which can brighten a weak or forbidden transition, though not one that parity forbids.", "The remaining notes are on the crystal's structure and ground state.", "The crystal's relaxation moved far from the starting structure."]}, "run_times": {"this_property": ["HSE06 single point with band energies (12 atoms, 84 k-points, bands at 7 k-points): 43 s on 16 vCPUs (Intel Xeon).", "r²SCAN single point with independent-particle optics (12 atoms, 160 k-points, 98 bands, k·p interpolation between the k-points): 40 s on 16 vCPUs (Intel Xeon).", "r²SCAN single point with independent-particle optics (12 atoms, 160 k-points, 1 k-point for the optics, 15 empty bands): 16 s on 16 vCPUs (Intel Xeon).", "Together these used 26 vCPU-minutes."]}}